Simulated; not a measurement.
{"formula": "Rb2TlPuO6", "space_group": "I4/mmm", "property": "altermagnetism and spin splitting", "method": {"name": "r²SCAN", "program": "dft", "known_error": "Its classing of a given order agreed with a second analysis for all 137 antiferromagnets in our tests, so it is as sure as the calculated order and structure."}, "notes": ["In the calculated order, spins are opposed in all of the Pu–Pu pairs at 6.12 Å and in none at 6.26 Å. The real crystal's pattern can be another.", "The values leave out spin–orbit coupling.", "The remaining notes are on the crystal's structure and ground state.", "A partly filled 5f shell has several states in r²SCAN, and a calculation can end in one that is up to 0.1 eV per atom above the lowest, with another gap and another ranking of the magnetic orders.", "The moments on plutonium are the spins alone, without the orbital moment, which opposes the spin and is usually as large or larger. The real moments on plutonium, and their order, may be quite different, or they may vanish.", "r²SCAN puts the filled 5f levels of plutonium too high and the empty ones too low, so the real gap may be much wider than r²SCAN's, as it was by 1.5 to 2 eV in our tests of three dioxides.", "With spin–orbit coupling a gap in r²SCAN is usually too narrow, so it needn't be nearer the real one than the gap without.", "r²SCAN can choose the wrong magnetic order, or give one to a crystal that really has none."], "structure": {"cell": {"a": 6.263, "c": 8.439}, "sites": [["Rb", "4d", 0, 0.5, 0.25], ["Tl", "2a", 0, 0, 0], ["Pu", "2b", 0, 0, 0.5], ["O", "4e", 0, 0, 0.2371], ["O", "8h", 0.285, 0.285, 0]], "relaxed_in": "r²SCAN", "starting_structure": "a calculated one from the Alexandria database"}, "values": {"is_altermagnet": false, "largest_spin_moment_within_a_sphere_μB": 1.05}, "ground_state": {"method": "r²SCAN", "program": "dft", "energy_above_hull_meV_per_atom": 1, "magnetic_order": "antiferromagnetic"}, "notes_on_the_results": {"notes": ["It isn't an altermagnet, since a translation takes one spin's atoms to the other's, which makes the two spins' bands the same at every k-point. None of the orders that were searched is one."]}}